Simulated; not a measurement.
{"formula": "K2SiF6", "space_group": "Fm-3m", "property": "surface energy and band edges", "of": {"face": "(1 1 0)", "termination": "2 F, with K2SiF2 at 1.20 Å beneath it as cut"}, "method": {"name": "r²SCAN on a slab, with HSE06 for the band edges that are marked so", "program": "dft", "known_error": "In our tests on ten faces, ionisation energies were on average 0.4 eV off in HSE06 and 0.8 in r²SCAN, and up to 1.1 and 1.7 too low (MgO), and seven faces' affinities 0.3 and 0.4 eV off on average, and up to 0.9 and 1.2; the surface energy is untested."}, "notes": ["The band edges are the crystal's own, and leave out the face's states in the gap.", "The cut breaks 26.2 K–F (2.86 Å) bonds per nm², for the two new faces together.", "The slab is bare and stoichiometric. A learned potential (PET-OMat) chose its cut and starting positions, from which r²SCAN relaxed it, with its middle held. A reconstruction may have been missed.", "The remaining notes are on the crystal's structure and ground state.", "The gap of a halide in r²SCAN is typically 25 to 35% too narrow, by our tests."], "caution": "Some of these results are doubtful; see the notes after them.", "values": {"surface_energy_J_per_m2": 0.23, "ionisation_energy_eV": 9.1, "electron_affinity_eV": 0.51, "ionisation_energy_hse06_eV": 10.26, "electron_affinity_hse06_eV": 0.35, "gap_at_face_eV": 7.98, "filled_surface_states_above_valence_top_eV": 0.34, "empty_surface_states_below_conduction_bottom_eV": 0.28, "tensile_surface_stress_averaged_over_directions_N_per_m": 0.0, "outer_atoms_move_out_from_slab_middle_A": {"F": -0.12}}, "structure": {"cell": {"a": 8.041}, "sites": [["K", "8c", 0.25, 0.25, 0.25], ["Si", "4a", 0, 0, 0], ["F", "24e", 0.2109, 0, 0]], "relaxed_in": "r²SCAN", "starting_structure": "a measured one from the Crystallography Open Database", "slab": {"atoms": 54, "thickness_A": 17.1, "surface_cell": {"a": 5.69, "b": 8.04, "gamma": 90.0}}}, "ground_state": {"method": "r²SCAN", "program": "dft", "energy_above_hull_meV_per_atom": 0, "magnetic_order": "none"}, "notes_on_the_results": {"notes": ["The lowest of the face's empty states lies only 0.79 eV under the vacuum level, and so may reach well outside the face.", "The gap is wider than any in our tests, so the band edges may be off by more than in those."]}, "run_times": {"this_property": ["The learned potential PET-OMat, first guess at the structure, which DFT may not use (9 atoms): 10 s on 4 vCPUs (Intel Xeon).", "The learned potential PET-OMat, screening and relaxations of candidate slabs, 3 runs (at most 128 atoms): from 48 s (1 face) to 6.2 min (9 faces) on 16 vCPUs (AMD EPYC), summing to 8.8 min.", "r²SCAN relaxation in a fixed cell (27 atoms, 9 k-points, cell with vacuum, 5 steps): 24 s on 4 vCPUs (Intel Xeon).", "r²SCAN relaxation in a fixed cell, 5 runs (cell with vacuum): from 7 s (45 atoms, 9 k-points, 3 steps) to 36 s (54 atoms, 6 k-points, 10 steps) on 16 vCPUs, summing to 97 s.", "r²SCAN single point, 9 runs: from 6 s (9 atoms, 96 k-points) to 40 s (36 atoms, 12 k-points, cell with vacuum) on 4 vCPUs (Intel Xeon), summing to 3.4 min.", "r²SCAN single point, 3 runs (cell with vacuum): from 19 s (54 atoms, 8 k-points) to 39 s (81 atoms, 8 k-points) on 16 vCPUs, summing to 85 s.", "r²SCAN single point with band energies, 3 runs (cell with vacuum): from 22 s (54 atoms, 12 k-points, bands at 22 k-points) to 2.3 min (81 atoms, 8 k-points, bands at 18 k-points) on 16 vCPUs, summing to 3.1 min.", "r²SCAN single point with band energies (9 atoms, 4×4×4 k-mesh, bands at 1 k-point): 5 s on 4 vCPUs (Intel Xeon).", "HSE06 single point (9 atoms, 4×4×4 k-mesh): 5 s on 16 vCPUs (AMD EPYC).", "HSE06 single point, 3 runs (cell with vacuum): from 19 s (36 atoms, 6 k-points) to 38 s (54 atoms, 3 k-points) on 16 vCPUs, summing to 88 s.", "Together these used 4.7 vCPU-hours.", "These runs were for 3 cuts of its faces together."]}}